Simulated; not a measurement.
{"formula": "Ba2YMn2F11", "space_group": "P3_2", "property": "relaxed structure and formation energy", "method": {"name": "r²SCAN+U (U = 1.7 eV on Mn)", "program": "dft", "known_error": "On oxides and halides with a U in our tests, it missed measured formation enthalpies by 0.03 eV per atom and volumes by 1% on average. Its competing phases and elements may have used any of our builds. Put on one zero, their energies agreed within 0.13 meV per atom in nine of ten, but about one magnetic run in fifty ended in another state."}, "notes": ["The hull is built from a list of measured and predicted phases of these elements, in the same method. Most of those were relaxed by a learned potential and then loosely by DFT, which in a few left the potential's cell as it was.", "The energies of the metals with a U, and of O₂, F₂ and Cl₂, each have a shift that is fitted to measured formation enthalpies.", "In our tests on fluorides of Cr and Co, the method favoured the metal's higher valence by about 0.2 eV per metal atom, which bears on the energy above the hull.", "A label such as Ba1 counts that element's sites, in the structure's order.", "The formation energy is relative to bcc Ba, hcp Y (ferromagnetic in r²SCAN, unlike the real metal; the moments lower that metal by about 40 meV per Y atom), Mn's fitted energy and F₂'s fitted energy.", "In our tests on five chlorides and bromides, the gap in r²SCAN with a U was up to 1.5 eV too narrow. We have tested no fluoride, whose gap may be several eV too narrow.", "r²SCAN+U can choose the wrong magnetic order, or give one to a crystal that really has none."], "caution": "Some of these results are doubtful; see the notes after them.", "structure": {"cell": {"a": 7.866, "c": 13.421}, "sites": [["Ba", "3a", 0.0183, 0.1498, 0], ["Ba", "3a", 0.211, 0.4985, 0.5311], ["Y", "3a", 0.566, 0.2212, 0.0924], ["Mn", "3a", 0.0648, 0.7307, 0.098], ["Mn", "3a", 0.3999, 0.0478, 0.5876], ["F", "3a", -0.0069, 0.6486, 0.7296], ["F", "3a", 0.0946, 0.6516, 0.2434], ["F", "3a", 0.1754, 0.3144, 0.1978], ["F", "3a", 0.1179, 0.0547, 0.8163], ["F", "3a", 0.2706, 0.6693, 0.0469], ["F", "3a", 0.2868, 0.0426, 0.0143], ["F", "3a", 0.2791, 0.2199, 0.6231], ["F", "3a", 0.3762, -0.0062, 0.1953], ["F", "3a", 0.5004, 0.1079, 0.4324], ["F", "3a", 0.4941, 0.0761, 0.7389], ["F", "3a", 0.6457, 0.3054, 0.9208]], "relaxed_in": "r²SCAN+U (U = 1.7 eV on Mn)", "before_relaxation": {"source": "a calculated one from the Materials Project", "space_group": "P3_2", "cell": {"a": 8.023, "c": 13.667}, "sites": [["Ba", "3a", 0.0165, 0.164, 0], ["Ba", "3a", 0.2167, 0.5096, 0.5155], ["Y", "3a", 0.5485, 0.2075, 0.078], ["Mn", "3a", 0.0457, 0.7197, 0.0767], ["Mn", "3a", 0.4258, 0.0634, 0.5769], ["F", "3a", 0.0058, 0.6386, 0.7103], ["F", "3a", 0.0891, 0.6596, 0.2219], ["F", "3a", 0.1479, 0.3076, 0.1873], ["F", "3a", 0.1519, 0.0404, 0.7826], ["F", "3a", 0.2518, 0.6512, 0.0321], ["F", "3a", 0.2611, 0.0224, 0.005], ["F", "3a", 0.3207, 0.2524, 0.598], ["F", "3a", 0.3683, 0.0053, 0.1874], ["F", "3a", 0.5115, 0.1306, 0.4206], ["F", "3a", 0.5257, 0.0636, 0.7243], ["F", "3a", 0.6254, 0.2831, 0.9096]]}}, "values": {"formation_energy_eV_per_atom": -3.767, "energy_above_hull_meV_per_atom": 62, "band_gap_eV": 4.16, "gap_is_direct": false, "least_direct_gap_eV": 4.2, "density_g_per_cm3": 4.73, "volume_Å3_per_atom": 14.98, "magnetic_order": "ferrimagnetic", "kind_of_order_is_decided_in_this_method": true, "net_moment_μB_per_formula_unit": 0.0, "dimensions_of_bonding": 3, "is_polar": true, "nearest_neighbours_Å": {"Mn–F": 2.03, "Y–F": 2.16, "Ba–F": 2.6}, "neighbours": {"Ba1 and Ba2": "10 F at 2.60 to 3.17 Å [more F from 3.60 Å]", "Y": "7 F at 2.16 to 2.39 Å", "Mn1": "7 F at 2.03 to 2.63 Å", "Mn2": "6 F at 2.05 to 2.31 Å", "F1": "1 Y at 2.16 Å and 2 Ba at 2.63 and 2.70 Å", "F2": "2 Mn at 2.05 and 2.10 Å (109° apart) and 2 Ba at 2.74 and 3.05 Å", "F3 and F4": "1 Mn at 2.03 to 2.07 Å and 3 Ba at 2.74 to 3.06 Å", "F5": "1 Mn at 2.03 Å and 2 Ba at 2.60 and 2.63 Å", "F6 and F8": "1 Y at 2.16 to 2.19 Å, 1 Mn at 2.46 to 2.63 Å and 2 Ba at 2.64 to 2.84 Å", "F7": "2 Mn at 2.06 and 2.12 Å (128° apart) and 2 Ba at 2.79 and 3.17 Å", "F9": "2 Mn at 2.19 and 2.30 Å, 1 Y at 2.22 Å and 1 Ba at 2.88 Å", "F10": "1 Mn at 2.13 Å, 1 Y at 2.20 Å and 1 Ba at 2.63 Å", "F11": "1 Mn at 2.31 Å and 2 Y at 2.36 and 2.39 Å"}, "shortest_distances_of_other_pairs_Å": {"Mn–Mn": 3.38, "Y–Mn": 3.45, "Ba–Mn": 3.51}, "lowest_mixture_of_other_formulas": [{"formula": "Ba4Y3F17", "space_group": "P1", "share_of_atoms": 0.5, "formation_energy_eV_per_atom": -4.39, "structure_is_from": "the Materials Project"}, {"formula": "MnF2", "space_group": "P4_2/mnm", "share_of_atoms": 0.25, "formation_energy_eV_per_atom": -2.953, "structure_is_from": "the Materials Project"}, {"formula": "BaMnF4", "space_group": "Cmc2_1", "share_of_atoms": 0.25, "formation_energy_eV_per_atom": -3.58, "structure_is_from": "the Materials Project"}], "energy_above_that_mixture_meV_per_atom": 62}, "notes_on_the_results": {"notes": ["DFT reaches this structure both by itself and after a learned potential has taken the relaxation's first steps. No distortion of lower symmetry was looked for, except any that an order of spins or orbitals brings, so the crystal may be unstable against one.", "The crystal's relaxation moved far from the starting structure.", "Through its 10 F, Ba1 shares faces with 1 Ba and 2 Mn, edges with 4 Ba, 1 Y and 2 Mn, and corners with 2 Ba, 2 Y and 2 Mn. Through its 10 F, Ba2 shares faces with 1 Ba and 2 Mn, edges with 2 Ba, 1 Y and 1 Mn, and corners with 4 Ba, 2 Y and 3 Mn. Through its 7 F, Y shares edges with 2 Ba and 3 Mn, and corners with 4 Ba, 2 Y and 1 Mn. Through its 7 F, Mn1 shares faces with 4 Ba, edges with 1 Y and 1 Mn, and corners with 2 Ba, 1 Y and 1 Mn. Through its 6 F, Mn2 shares edges with 3 Ba, 2 Y and 1 Mn, and corners with 3 Ba and 1 Mn (Mn–F–Mn 128°).", "No other structure of this formula was found to lie lower.", "Its opposed Mn moments are equal, as in an antiferromagnet, and it counts as ferrimagnetic only because no symmetry relates their sites.", "Occupations of the d shells' natural orbitals, out of 1 for each spin, with U = 1.7 eV on Mn: Mn1, majority 1.00 × 3, 0.99 × 2 and minority 0.09, 0.05, 0.03 × 3; Mn2, majority 1.00 × 3, 0.99 × 2 and minority 0.08, 0.06, 0.03 × 2, 0.02.", "The band gap runs from the top of the valence bands at Γ in the spin of the positive moments to the bottom of the conduction bands at Γ in the other. The least direct gap within one spin lies at Γ."]}, "run_times": {"relaxation_and_ground_state": ["The learned potential PET-OMat, first guess at the structure, which DFT may not use (48 atoms): 17 s on 4 vCPUs (AMD EPYC).", "r²SCAN+U single point, 28 runs (spin-polarised): from 12 s (48 atoms, 12 k-points, light settings) to 2.2 min (96 atoms, 16 k-points, light settings) on 16 vCPUs, summing to 19 min.", "r²SCAN+U relaxation, 2 runs (48 atoms, spin-polarised): 27 s (9 k-points, 5 steps) and 37 s (18 k-points, 6 steps) on 16 vCPUs (AMD EPYC).", "r²SCAN+U single point with band energies, 2 runs (48 atoms, 72 k-points, spin-polarised): 65 s (bands at 22 k-points) and 1.8 min (bands at 38 k-points) on 16 vCPUs (AMD EPYC).", "Together these used 6.2 vCPU-hours."]}}